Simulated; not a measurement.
{"formula": "LiCoF4", "space_group": "P2_1/c", "property": "lattice thermal conductivity", "of": {"temperature_K": 600}, "method": {"name": "the phonons' Boltzmann equation with three-phonon, four-phonon and isotope scattering but none by spins, and wave-like tunnelling between branches, on forces from r²SCAN+U", "program": "The DFT code, phono3py 4.13 and FourPhonon 1.3, with our own scripts for the force constants", "known_error": "In our tests near 300 K, some in PBEsol, crystals that were too anharmonic for this method or had imaginary modes came out at 0.3 to 4 times the measured value."}, "notes": ["The forces are those of the antiferromagnetic state that was calculated, at 0 K. Heat that the spins carry is left out, and so is their scattering of phonons. That scattering would lower the lattice's part, above all where the spins are disordered. In our test at 300 K, MnF₂, MnO and MnTe, and NiO and Fe₂O₃ with a U, came out at 0.7 to 1.4 times their measured conductivities, but Cr₂O₃ at 3.4 times.", "An element's sites are numbered in the order in which the structure lists them.", "Wavevectors q are in the reciprocal axes of the conventional cell.", "The remaining notes are on the crystal's structure and ground state.", "In our tests on five chlorides and bromides, the gap in r²SCAN with a U was up to 1.5 eV too narrow. We have tested no fluoride, whose gap may be several eV too narrow.", "r²SCAN+U can choose the wrong magnetic order, or give one to a crystal that really has none."], "caution": "Some of these results are doubtful; see the notes after them.", "structure": {"cell": {"a": 5.431, "b": 4.653, "c": 5.567, "beta": 114.67}, "sites": [["Li", "2a", 0, 0, 0], ["Co", "2d", 0.5, 0, 0.5], ["F", "4e", 0.1739, 0.1853, 0.3678], ["F", "4e", 0.3541, 0.7078, 0.6607]], "relaxed_in": "r²SCAN+U (U = 2.3 eV on Co)", "starting_structure": "a measured one from the Crystallography Open Database"}, "values": {"conductivity_W_per_m_K": null}, "ground_state": {"method": "r²SCAN+U", "program": "dft", "energy_above_hull_meV_per_atom": 0, "magnetic_order": "antiferromagnetic"}, "notes_on_the_results": {"notes": ["The conductivity isn't settled, since at 600 K the calculated widths of its phonons are on average 15.0% of their frequencies, and we trust this perturbation theory only up to 8%. Without four-phonon scattering, whose calculated rates are unsure once they are so high, the mean width would be 6.8%. The fitted force constants give no imaginary phonon.", "The solution itself came to 1.94 W/(m K), as a mean over directions. That and the figures below may be far off, and count as no values. In our tests, crystals that were too anharmonic mostly came out at 0.4 to 0.9 times their measured conductivities, but CuI at 4 times. The force constants were fitted to the forces in 58 randomly displaced supercells, with Born charges found by perturbation theory with PBEsol+U, on the crystal as relaxed in that, with a U of 3.32 eV on Co.", "By direction, the solution came to 1.58 W/(m K) along a, 1.92 along b and 2.42 along c, and its principal values are 1.48, 1.92 and 2.43. The lowest lies 6° from the normal to b and c.", "The heat capacity is 3.69 MJ/(m³ K). In displacements as large as classical thermal motion's, the cubic forces are 29% of the harmonic ones. The strongest bonds set that figure, which says little of a loosely held atom. Over all the modes, most of which carry little heat, the phonons' widths are on average 15.0% of their frequencies, and would be 6.8% without four-phonon scattering. Four-phonon collisions make 22% of the scattering of those that carry the heat.", "Half of the heat is carried by phonons below 89 cm⁻¹, and nine tenths below 218, in a spectrum that reaches 666. Half is carried by free paths of over 3.1 nm, in modes that hold 2.1% of the heat capacity. Half is carried by phonons that are faster than 2.8 km/s, and half by those that live longer than 1.0 ps. These medians follow whichever modes still carry the heat, so more scattering can raise them.", "By frequency, in steps of 50 cm⁻¹ from zero, the shares of the heat are 20, 39, 21, 8, 5, 1, 1 and 1%, with 4% above 400. By branch, counted from the lowest at each wavevector, the first 6 carry 29, 21, 13, 11, 4 and 3%, and the other 30 together 19%.", "These are the 8 modes with the largest shares of the heat on this mesh of 729 wavevectors, each with its number of equivalent wavevectors, its frequency, speed and lifetime, and their joint share: branch 1 at q = (1/9, 1/9, −1/9), ×4, 24 cm⁻¹, 2.3 km/s, 16 ps, 1.9%; branch 3 at q = (1/9, 0, 0), ×2, 41 cm⁻¹, 5.3 km/s, 5.1 ps, 1.7%; branch 1 at q = (1/9, 1/9, 0), ×4, 32 cm⁻¹, 3.2 km/s, 6.2 ps, 1.4%; branch 2 at q = (0, 0, 1/9), ×2, 29 cm⁻¹, 4.0 km/s, 7.2 ps, 1.4%; branch 3 at q = (0, 0, 1/9), ×2, 44 cm⁻¹, 5.9 km/s, 3.2 ps, 1.3%; branch 3 at q = (0, 1/9, 1/9), ×4, 66 cm⁻¹, 5.5 km/s, 1.9 ps, 1.3%; branch 1 at q = (1/9, 0, −1/9), ×2, 26 cm⁻¹, 3.3 km/s, 7.0 ps, 0.9%; branch 3 at q = (1/9, 0, −1/9), ×2, 42 cm⁻¹, 5.4 km/s, 2.5 ps, 0.9%. The modes nearest Γ also stand for the longer waves that the mesh misses, so their shares, and those of the lowest frequencies, depend on the mesh. The four-phonon rates are sampled at random, so the lifetime and share of a mode that is scattered mostly that way can be far off.", "It would be 22% higher without four-phonon scattering, the same with one isotope of each element, and the same by relaxation times. Tunnelling between modes gives 34% of it, or 0.65 W/(m K), which is left out of the shares of the heat above. Our own correction for the longest sound waves, which phono3py's mesh samples poorly, gives 5% of the conductivity. In grains of 100 nm, whose walls scatter every phonon, it is 1.86 W/(m K), or 96% as much. That includes 0.65 W/(m K) of tunnelling, which was calculated again with the walls' scattering added to the modes' widths. Of the heat in those grains, tunnelling aside, half is carried below 92 cm⁻¹ and nine tenths below 224, and the lowest three branches carry 62%. With tunnelling, the conductivity within such a grain is 1.51 W/(m K) along a, 1.85 along b and 2.31 along c. Tunnelling isn't calculated again for the mean values without four-phonon scattering and with one isotope of each element, but is held at 0.65 W/(m K).", "By the fitted force constants, the lowest optical mode at Γ is 62 cm⁻¹, with 100% of its kinetic energy on F (64% on F2 and 36% on F1); and the lowest mode of the waves that double the cell, at q = (1/2, 0, 0), is 67 cm⁻¹, moving the atoms mostly along c, with 52% of its kinetic energy on Co and 48% on F (30% on F2 and 18% on F1). A mode can be low because its atoms are heavy, so these shares needn't show which atom is held most loosely.", "At 600 K its phonons are strongly damped. Heat then also shifts their frequencies, which is left out, and can change the value by a third or more.", "A separate calculation of its harmonic spectrum, by frozen waves, found no imaginary mode at its own wavevectors."]}, "run_times": {"this_property": ["Drawing of randomly displaced supercells: 2 s on 4 vCPUs (AMD EPYC).", "r²SCAN+U single point, 62 runs (spin-polarised): from 25 s (120 atoms, 2 k-points) to 78 s (120 atoms, 2×2×2 k-mesh) on 16 vCPUs, summing to 46 min.", "PBEsol+U single point, 4 runs (24 atoms, spin-polarised): from 9 s (24 k-points, light settings) to 17 s (40 k-points) on 4 vCPUs (AMD EPYC), summing to 49 s.", "PBEsol+U single point (24 atoms, 150 k-points, spin-polarised): 13 s on 16 vCPUs (AMD EPYC).", "PBEsol+U search for the lowest filling of the orbitals, 2 runs (24 atoms, 12 k-points, spin-polarised, light settings): 7 to 30 s each on 4 vCPUs (AMD EPYC).", "PBEsol+U relaxation (24 atoms, 40 k-points, spin-polarised, 6 steps): 8 s on 16 vCPUs (AMD EPYC).", "PBEsol+U single point with band energies, 2 runs (24 atoms, 150 k-points, spin-polarised): 13 s (bands at 15 k-points) and 24 s (bands at 93 k-points) on 16 vCPUs (AMD EPYC).", "PBEsol+U DFPT permittivity and Born charges with their ground state (24 atoms, 60 k-points, further k-points of its own for the field's response, spin-polarised): 62 s on 16 vCPUs (AMD EPYC).", "phono3py and FourPhonon, phonon Boltzmann transport with three-phonon scattering and randomly sampled four-phonon processes, after a fit of force constants to given forces (12 atoms, 729 three-phonon q-points): 5.8 min on 16 vCPUs (Intel Xeon).", "Together these used 15 vCPU-hours."]}}